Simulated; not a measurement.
{"formula": "YNi4Ge2", "space_group": "P4_2/mnm", "property": "relaxed structure and formation energy", "method": {"name": "r²SCAN", "program": "dft", "known_error": "On alloys and other crystals with few anions or none in our tests, it missed measured formation enthalpies by 0.05 eV per atom and volumes by 1.5% on average. Its competing phases and elements may have used any of our builds. Put on one zero, their energies agreed within 0.13 meV per atom in nine of ten, but about one magnetic run in fifty ended in another state."}, "notes": ["A learned potential took the relaxation's first steps, and DFT finished it. No distortion of lower symmetry was looked for, except any that an order of spins or orbitals brings, so the crystal may be unstable against one.", "The hull is built from a list of measured and predicted phases of these elements, in the same method. Most of those were relaxed by a learned potential and then loosely by DFT, which in a few left the potential's cell as it was.", "In our tests the cohesive energies of 22 transition metals missed by 0.4 eV per atom on average, and a compound carries its elements' errors in proportion.", "The states at the Fermi level are averaged over about 0.1 eV.", "The formation energy is relative to hcp Y (ferromagnetic in r²SCAN, unlike the real metal; the moments lower that metal by about 40 meV per Y atom), ferromagnetic fcc Ni and diamond Ge.", "Our list of phases has no other structure of this formula, so none was compared."], "values": {"formation_energy_eV_per_atom": -0.511, "energy_above_hull_meV_per_atom": 28, "cohesive_energy_eV_per_atom": 4.87, "band_gap_eV": 0.0, "states_at_fermi_level_per_eV_per_atom": 0.82, "unenhanced_sommerfeld_coefficient_mJ_per_K2_per_mol_of_atoms": 1.93, "density_g_per_cm3": 7.99, "volume_Å3_per_atom": 13.92, "magnetic_order": "none", "dimensions_of_bonding": 3, "is_polar": false, "nearest_neighbours_Å": {"Ni–Ge": 2.38, "Y–Ge": 2.86}, "neighbours": {"Y": "6 Ge (2 at 2.86 and 4 at 2.93 Å) and 12 Ni (8 at 3.17 and 4 at 3.21 Å)", "Ni": "3 Ge (2 at 2.38 and 1 at 2.39 Å), 6 Ni (1 at 2.56, 4 at 2.59 and 1 at 2.66 Å) and 3 Y (2 at 3.17 and 1 at 3.21 Å)", "Ge": "6 Ni (4 at 2.38 and 2 at 2.39 Å) and 3 Y (1 at 2.86 and 2 at 2.93 Å)"}, "shortest_distances_of_other_pairs_Å": {"Y–Y": 3.71, "Ge–Ge": 3.71}, "lowest_mixture_of_other_formulas": [{"formula": "YNi5Ge3", "space_group": "Pnma", "share_of_atoms": 0.429, "formation_energy_eV_per_atom": -0.523, "structure_is_from": "the Materials Project"}, {"formula": "YNi3Ge2", "space_group": "C2/m", "share_of_atoms": 0.286, "formation_energy_eV_per_atom": -0.621, "structure_is_from": "Alexandria"}, {"formula": "YNi4Ge", "space_group": "Cmmm", "share_of_atoms": 0.286, "formation_energy_eV_per_atom": -0.48, "structure_is_by_analogy": true}], "energy_above_that_mixture_meV_per_atom": 28}, "structure": {"cell": {"a": 7.246, "c": 3.713}, "sites": [["Y", "2a", 0, 0, 0], ["Ni", "8i", 0.1549, 0.5852, 0], ["Ge", "4f", 0.2794, 0.2794, 0]], "relaxed_in": "r²SCAN", "before_relaxation": {"source": "a calculated one from the Alexandria database", "space_group": "P4_2/mnm", "cell": {"a": 7.309, "c": 3.754}, "sites": [["Y", "2a", 0, 0, 0], ["Ni", "8i", 0.1554, 0.586, 0], ["Ge", "4f", 0.2798, 0.2798, 0]]}}, "notes_on_the_results": {"notes": ["The relaxed crystal is itself among the listed phases, one from Alexandria.", "No lower state came from starting with parallel or opposed spins."]}, "run_times": {"relaxation_and_ground_state": ["The learned potential PET-OMat, first guess at the structure, which DFT may not use (14 atoms): 10 s on 4 vCPUs (Intel Xeon).", "r²SCAN single point, 13 runs: from 11 s (14 atoms, 160 k-points, spin-polarised, light settings) to 1.7 min (28 atoms, 96 k-points, spin-polarised, light settings) on 4 vCPUs, summing to 7.5 min.", "r²SCAN relaxation, 2 runs (14 atoms): 21 s (192 k-points, 5 steps) and 33 s (448 k-points, 4 steps) on 4 vCPUs.", "r²SCAN single point with band energies (14 atoms, 224 k-points, bands at 138 k-points): 22 s on 4 vCPUs (AMD EPYC 9R45).", "Together these used 36 vCPU-minutes."]}}